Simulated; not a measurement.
{"formula": "Sc3AsTe", "space_group": "P2_1/m", "property": "surface energy and work function", "of": {"face": "(1 0 0)", "termination": "Sc, with Te at 1.23 Å beneath it as cut"}, "method": {"name": "r²SCAN on a slab", "program": "dft", "known_error": "In our r²SCAN tests on four faces of Fe and Ni, work functions were 0.25 to 1.0 eV too low, and Fe's mean surface energy matched measurement; other magnets' are untested."}, "notes": ["The slab was started in the crystal's magnetic order, and no other was tried at the face.", "The surface stress is rough: in our test on one face of a metal, it went from 0.8 to 1.9 N/m with the mesh and the thickness.", "The cut breaks 17.0 Sc–Te (3.02 to 3.35 Å), 11.3 Sc–Sc (3.20 to 3.58 Å) and 5.7 Sc–As (2.72 Å) bonds per nm², for the two new faces together.", "The slab is bare and stoichiometric. A learned potential (PET-OMat) chose its cut and starting positions, from which r²SCAN relaxed it. A reconstruction may have been missed, and no other thickness was tried.", "The values leave out spin–orbit coupling."], "caution": "Some of these results are doubtful; see the notes after them.", "structure": {"cell": {"a": 6.461, "b": 3.988, "c": 8.858, "beta": 95.59}, "sites": [["Sc", "2e", 0.0176, 0.25, 0.1686], ["Sc", "2e", 0.5234, 0.25, 0.1706], ["Sc", "2e", 0.6881, 0.25, 0.5846], ["As", "2e", 0.7394, 0.25, 0.9176], ["Te", "2e", 0.2081, 0.25, 0.6515]], "relaxed_in": "r²SCAN", "starting_structure": "a calculated one from the Alexandria database", "slab": {"atoms": 20, "thickness_A": 12.9, "surface_cell": {"a": 3.99, "b": 8.86, "gamma": 90.0}}}, "values": {"surface_energy_J_per_m2": 0.89, "work_function_eV": 2.69, "tensile_surface_stress_averaged_over_directions_N_per_m": 0.3, "outer_atoms_move_out_from_slab_middle_A": {"Sc": -0.44}}, "ground_state": {"method": "r²SCAN", "program": "dft", "energy_above_hull_meV_per_atom": 66, "magnetic_order": "antiferromagnetic", "kind_of_order_is_decided_in_this_method": false}, "notes_on_the_results": {"notes": ["Relaxing moves Sc atoms by up to 1.0 Å, so the values are of a face that has rearranged, and may no longer end as it was cut.", "The remaining notes are on the crystal's structure and ground state.", "The magnetic order is undecided, since the lowest states are too close to rank with confidence. DFT often gives a metal weak moments that the real one lacks, so this one's may not be real."]}, "run_times": {"this_property": ["The learned potential PET-OMat, first guess at the structure, which DFT may not use (20 atoms): 8 s on 4 vCPUs (Intel Xeon).", "The learned potential PET-OMat, screening and relaxations of candidate slabs, 4 runs: from 69 s (at most 96 atoms, 1 face) to 3.8 min (at most 96 atoms, 12 faces) on 16 vCPUs (AMD EPYC), summing to 9.7 min.", "r²SCAN relaxation in a fixed cell, 3 runs (spin-polarised, cell with vacuum, 5 steps): from 65 s (40 atoms, 20 k-points) to 1.9 min (40 atoms, 30 k-points) on 16 vCPUs, summing to 4.1 min.", "r²SCAN single point, 2 runs (spin-polarised, cell with vacuum): 5 s (20 atoms, 98 k-points) and 8 s (40 atoms, 42 k-points) on one H100 GPU.", "r²SCAN single point, 4 runs (spin-polarised): from 54 s (20 atoms, 588 k-points) to 3.0 min (40 atoms, 70 k-points, cell with vacuum) on 16 vCPUs, summing to 6.8 min.", "Together these used 5.5 vCPU-hours and 12 s of an H100.", "These runs were for 3 cuts of its faces together."]}}